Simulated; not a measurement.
{"material": "amorphous SiO₂/largely crystalline HfO₂ with an oxide layer of 75% Sn and 25% Ga", "family": "dipole layers between amorphous silica and largely crystalline hafnia", "design": {"dopant": "Sn", "codopant": "Ga", "share": 25}, "added_cations_1e14_per_cm2": {"Ga": 1.81, "Sn": 5.44}, "method": "Learned potentials made this structure. NEP89 quenched the two films, and PET-MAD relaxed them, and then, with every mass set to 25 u, melted the middle of the stack at 5000 K, held it at 3200 K for 4.5 ps, cooled it to 1400 K in 9 ps and then to 100 K, and relaxed it. r²SCAN at 500 eV (PAW, Γ point, dipole correction) then relaxed it for up to 12 steps, towards 0.12 eV/Å. Atoms tagged 0 stayed where the potentials put them, and those tagged 2 moved as one body. The undoped stacks' and crystalline oxides' values were calculated beforehand in the DFT code, with the same PAW files. A threshold shift is the vacuum step of a blank, which is the same stack with a layer of HfO₂, less this stack's.", "check_against_measurements": "This method missed its check: for six elements, differences between mean shifts were 0.32 V off, where 0.25 was allowed and predicting no change gives 0.44. That supports a large change's direction, and not its size. The other quantities are unchecked. No measured shift was compared for Ga. No measured shift was compared for Sn.", "limits": "There is no silicon channel, gate metal or fixed charge, and the layer was put at the interface by hand. The potentials have no explicit long-range electrostatics. PET-MAD's energies favour large dipoles more than r²SCAN's do, so it probably exaggerates differences between layers. The slab's free faces can set its gap. The melt's height is fixed by an assumed volume for each oxide, which the added thickness mostly repeats.", "note": "This is one small glass. Its step scatters from glass to glass by 0.6 to 1.2 V, depending on the layer, so only the mean of many is a prediction. A state's shares are as the DFT code divides it among the atoms, and another division would give other shares.", "zero_of_the_shifts": "The blank only adds HfO₂ to HfO₂, which should shift nothing, yet its vacuum step lies 0.26 ± 0.05 V from that of the stack with no layer, for an unknown cause. So the zero of these shifts is unsure by about that much, and those from the blank were mostly more negative than the measured ones.", "threshold_shift_of_all_cells_V": {"mean": 0.114, "standard_error": 0.069, "cells": 120, "mean_from_the_stack_with_no_layer": 0.375}, "r2SCAN": {"vacuum_step_hafnia_less_silica_eV": -1.2, "slab_gap_eV": 0.812, "highest_filled_state_shares": {"O": 0.96, "Si": 0.0, "Hf": 0.04, "Sn": 0.0, "Ga": 0.0}, "lowest_empty_state_shares": {"O": 0.54, "Si": 0.03, "Hf": 0.01, "Sn": 0.42, "Ga": 0.01}, "threshold_shift_V": 0.452, "largest_force_left_eV_per_angstrom": 3.028, "dopants": {"Ga": {"effective_coordination_number": 4.15, "oxygen_bond_angstrom": 1.88, "share_of_its_oxygens_on_Si": 0.14, "share_of_its_oxygens_on_Hf": 0.57}, "Sn": {"effective_coordination_number": 4.55, "oxygen_bond_angstrom": 2.004, "share_of_its_oxygens_on_Si": 0.41, "share_of_its_oxygens_on_Hf": 0.41}}, "Si_O_Si_bridges": 40, "oxygens_on_one_Si": 16, "O_O_bonds": 0}, "structure_from_the_learned_potentials": {"cell_angstrom": [10.5, 10.5, 29.0], "elements": "O Si Si O Si Si O O O O O O O O Si Si O Si O O Si O Si O O O O O O O O O Si Si Si Si O Si O O O O O O O O O Si Si Si O O Si O Si Si Si O O Si O Si O O O O O O O O Si O O O O Hf O Hf Hf O O Hf O O Hf O O O O O O O O O Hf O O O O Hf Hf O Hf Hf Hf O O Hf O Hf O O Hf Hf Hf O Hf O Hf Hf O Hf O O O O O O O O O O O O Hf O O Hf O O Hf Hf O O Sn O Ga O O Sn O Sn Ga Sn Sn O Sn O O O O O O O O O O", "tags": "00111101010010011110101010000111100000111001111110000100010111100000100121211221211121122222111212121221122221222221121211111112212111122221121211111111111111111111111", "positions_angstrom": [[3.792, 8.636, 7.618], [7.759, 6.128, 5.885], [9.807, 1.274, 9.483], [7.163, 1.375, 12.584], [0.194, 8.714, 8.974], [2.273, 9.52, 10.931], [2.529, 9.743, 5.689], [4.116, 5.12, 9.832], [0.84, 8.974, 7.492], [9.786, 7.394, 8.813], [9.82, 1.981, 8.021], [0.315, 0.647, 6.001], [1.293, 8.468, 10.16], [5.934, 2.507, 5.595], [5.158, 8.145, 8.36], [7.498, 2.263, 11.273], [8.6, 6.301, 12.366], [3.229, 0.991, 9.004], [6.126, 10.354, 14.829], [5.305, 6.587, 7.977], [3.896, 2.401, 19.065], [7.894, 6.068, 7.496], [4.663, 5.275, 11.398], [7.062, 10.428, 5.549], [8.538, 5.476, 9.918], [6.581, 5.103, 5.437], [7.075, 1.338, 7.747], [5.059, 8.904, 5.312], [7.426, 7.683, 5.476], [5.085, 8.226, 9.939], [5.968, 9.039, 12.321], [6.293, 2.458, 10.151], [7.669, 6.44, 11.068], [0.003, 4.905, 6.024], [1.467, 10.311, 6.774], [2.9, 5.617, 5.818], [6.392, 8.9, 7.617], [5.436, 4.038, 5.902], [4.842, 3.875, 12.153], [3.626, 6.163, 12.295], [8.466, 1.378, 10.312], [0.161, 3.307, 5.871], [8.515, 2.015, 5.698], [6.159, 5.909, 11.233], [1.478, 0.312, 11.492], [0.285, 2.24, 10.372], [2.811, 2.162, 10.009], [0.263, 1.916, 14.995], [6.109, 1.254, 9.068], [7.073, 1.446, 6.128], [10.377, 5.223, 7.623], [4.625, 1.343, 8.326], [3.629, 8.592, 5.982], [8.87, 9.196, 17.812], [6.535, 8.962, 5.978], [9.963, 1.967, 6.401], [4.356, 5.309, 8.242], [2.014, 2.806, 12.393], [9.2, 5.596, 5.303], [1.67, 1.893, 11.138], [3.288, 10.102, 9.812], [6.278, 8.994, 10.76], [10.037, 10.171, 9.321], [1.372, 5.433, 5.35], [4.016, 4.548, 5.231], [2.956, 5.472, 7.444], [5.168, 4.098, 7.518], [2.117, 0.875, 7.848], [5.186, 6.488, 19.129], [3.246, 7.139, 5.41], [9.157, 5.873, 8.476], [0.647, 3.415, 14.502], [4.292, 7.387, 23.769], [4.465, 3.612, 20.009], [0.795, 10.202, 23.724], [6.028, 10.01, 19.635], [4.642, 1.024, 19.469], [0.794, 3.582, 22.234], [4.295, 8.833, 22.247], [1.074, 1.74, 16.469], [6.046, 4.997, 21.752], [6.168, 4.893, 19.571], [3.618, 0.959, 14.629], [4.224, 9.062, 20.135], [4.294, 3.581, 22.236], [9.933, 1.401, 18.712], [2.337, 1.853, 19.302], [6.046, 10.247, 21.762], [0.794, 4.947, 23.709], [7.792, 10.201, 23.723], [7.796, 4.948, 23.709], [2.544, 4.996, 21.753], [0.798, 0.515, 14.379], [9.946, 6.803, 16.077], [0.876, 2.912, 18.167], [7.792, 2.143, 23.765], [10.446, 6.514, 18.608], [7.792, 7.388, 23.767], [2.787, 7.318, 17.703], [6.043, 6.243, 23.339], [7.201, 9.561, 16.337], [4.292, 2.141, 23.767], [0.794, 8.835, 22.249], [9.601, 5.011, 19.634], [2.259, 10.408, 15.731], [2.545, 2.467, 21.952], [9.544, 7.72, 21.957], [7.794, 8.834, 22.248], [9.543, 10.247, 21.767], [8.026, 2.347, 18.248], [6.043, 7.72, 21.956], [2.543, 10.248, 21.765], [9.543, 6.242, 23.339], [9.542, 1.0, 23.348], [2.544, 6.243, 23.339], [0.788, 9.467, 19.972], [4.697, 7.34, 17.471], [0.794, 2.144, 23.764], [9.386, 10.166, 19.563], [6.043, 0.996, 23.346], [7.862, 6.041, 19.06], [2.657, 10.222, 19.524], [1.485, 4.608, 17.127], [9.165, 1.976, 14.978], [0.663, 3.799, 20.043], [7.874, 3.689, 20.111], [7.553, 0.896, 19.539], [9.543, 2.468, 21.953], [4.298, 10.199, 23.721], [1.122, 8.768, 16.001], [4.295, 4.947, 23.709], [6.144, 3.006, 14.903], [2.01, 6.23, 15.074], [3.835, 2.829, 17.519], [8.702, 7.212, 17.621], [9.545, 4.996, 21.751], [6.042, 2.468, 21.953], [7.793, 3.582, 22.234], [2.544, 7.722, 21.957], [7.041, 7.533, 16.59], [7.325, 1.522, 14.526], [2.544, 0.998, 23.347], [7.759, 8.952, 20.176], [0.794, 7.388, 23.768], [2.639, 7.364, 13.506], [7.459, 1.087, 16.784], [1.256, 6.65, 16.977], [3.583, 8.781, 14.702], [3.543, 3.736, 14.86], [3.824, 2.569, 13.222], [9.483, 3.796, 17.969], [9.861, 4.685, 12.1], [1.9, 4.42, 15.307], [10.216, 8.336, 14.7], [5.041, 3.821, 16.285], [6.421, 3.682, 17.899], [4.626, 10.013, 13.403], [6.356, 10.384, 9.916], [7.572, 7.996, 10.555], [2.821, 10.225, 17.614], [5.692, 9.28, 17.798], [3.108, 8.883, 12.161], [4.889, 5.744, 16.383], [4.441, 1.027, 12.163], [8.19, 3.581, 11.854], [0.706, 7.775, 13.131], [8.607, 9.37, 14.899]]}, "structure_after_r2SCAN": {"cell_angstrom": [10.5, 10.5, 29.0], "elements": "O Si Si O Si Si O O O O O O O O Si Si O Si O O Si O Si O O O O O O O O O Si Si Si Si O Si O O O O O O O O O Si Si Si O O Si O Si Si Si O O Si O Si O O O O O O O O Si O O O O Hf O Hf Hf O O Hf O O Hf O O O O O O O O O Hf O O O O Hf Hf O Hf Hf Hf O O Hf O Hf O O Hf Hf Hf O Hf O Hf Hf O Hf O O O O O O O O O O O O Hf O O Hf O O Hf Hf O O Sn O Ga O O Sn O Sn Ga Sn Sn O Sn O O O O O O O O O O", "tags": "00111101010010011110101010000111100000111001111110000100010111100000100121211221211121122222111212121221122221222221121211111112212111122221121211111111111111111111111", "positions_angstrom": [[3.792, 8.636, 7.618], [7.759, 6.128, 5.885], [9.83, 1.267, 9.452], [7.13, 1.486, 12.491], [0.172, 8.71, 8.946], [2.204, 9.517, 10.912], [2.529, 9.743, 5.689], [4.087, 5.111, 9.822], [0.84, 8.974, 7.492], [9.754, 7.405, 8.814], [9.82, 1.981, 8.021], [0.315, 0.647, 6.001], [1.252, 8.452, 10.161], [5.934, 2.507, 5.595], [5.158, 8.145, 8.36], [7.549, 2.326, 11.189], [8.414, 6.414, 12.48], [3.232, 0.97, 9.002], [5.938, 10.467, 14.684], [5.305, 6.587, 7.977], [3.513, 2.388, 18.843], [7.894, 6.068, 7.496], [4.622, 5.262, 11.364], [7.062, 10.428, 5.549], [8.529, 5.541, 9.956], [6.581, 5.103, 5.437], [7.075, 1.338, 7.747], [5.059, 8.904, 5.312], [7.426, 7.683, 5.476], [5.088, 8.241, 9.941], [5.881, 9.048, 12.311], [6.351, 2.542, 10.09], [7.601, 6.479, 11.0], [0.003, 4.905, 6.024], [1.467, 10.311, 6.774], [2.9, 5.617, 5.818], [6.392, 8.9, 7.617], [5.436, 4.038, 5.902], [4.795, 3.861, 12.127], [3.584, 6.148, 12.242], [8.508, 1.386, 10.317], [0.161, 3.307, 5.871], [8.515, 2.015, 5.698], [6.137, 5.885, 11.222], [1.436, 0.314, 11.484], [0.297, 2.253, 10.302], [2.84, 2.13, 10.04], [-0.355, 2.389, 14.628], [6.106, 1.288, 9.042], [7.073, 1.446, 6.128], [10.377, 5.223, 7.623], [4.625, 1.343, 8.326], [3.629, 8.592, 5.982], [8.638, 9.214, 17.543], [6.535, 8.962, 5.978], [9.963, 1.967, 6.401], [4.356, 5.309, 8.242], [1.934, 2.803, 12.364], [9.2, 5.596, 5.303], [1.632, 1.889, 11.098], [3.278, 10.092, 9.853], [6.24, 9.047, 10.763], [10.037, 10.168, 9.323], [1.372, 5.433, 5.35], [4.016, 4.548, 5.231], [2.956, 5.472, 7.444], [5.168, 4.098, 7.518], [2.117, 0.875, 7.848], [4.869, 6.473, 18.5], [3.246, 7.139, 5.41], [9.157, 5.873, 8.476], [0.206, 3.94, 14.039], [3.888, 7.411, 23.482], [4.109, 3.626, 19.719], [0.391, 10.226, 23.437], [5.626, 9.966, 19.317], [4.27, 0.994, 19.08], [0.39, 3.606, 21.947], [3.891, 8.857, 21.96], [0.48, 2.214, 16.041], [5.643, 5.021, 21.466], [5.76, 4.983, 19.258], [3.169, 0.741, 14.52], [3.819, 9.072, 19.8], [3.89, 3.605, 21.95], [9.618, 1.435, 18.489], [1.969, 1.871, 19.153], [5.642, 10.271, 21.476], [0.39, 4.971, 23.422], [7.388, 10.225, 23.437], [7.392, 4.972, 23.422], [2.141, 5.02, 21.466], [0.065, 1.0, 13.991], [9.817, 6.916, 15.922], [0.529, 2.905, 18.026], [7.388, 2.167, 23.478], [10.148, 6.514, 18.446], [7.388, 7.412, 23.481], [2.455, 7.556, 17.471], [5.639, 6.267, 23.052], [7.087, 9.54, 16.026], [3.888, 2.165, 23.48], [0.39, 8.859, 21.963], [9.185, 5.014, 19.409], [1.514, 10.819, 15.354], [2.141, 2.491, 21.665], [9.14, 7.744, 21.671], [7.39, 8.858, 21.961], [9.139, 10.271, 21.481], [7.704, 2.397, 17.999], [5.639, 7.744, 21.669], [2.14, 10.272, 21.478], [9.139, 6.266, 23.052], [9.138, 1.024, 23.061], [2.14, 6.267, 23.052], [0.378, 9.429, 19.73], [4.335, 7.473, 16.84], [0.39, 2.168, 23.477], [9.004, 10.2, 19.333], [5.64, 1.02, 23.059], [7.511, 6.091, 18.806], [2.203, 10.197, 19.225], [1.181, 4.646, 16.972], [8.608, 2.834, 14.594], [0.279, 3.841, 19.79], [7.482, 3.704, 19.794], [7.168, 0.886, 19.172], [9.139, 2.492, 21.667], [3.894, 10.223, 23.434], [1.231, 8.894, 14.679], [3.891, 4.971, 23.423], [5.51, 2.949, 14.652], [1.897, 6.32, 15.09], [3.377, 2.826, 17.302], [8.436, 7.238, 17.415], [9.141, 5.02, 21.465], [5.638, 2.492, 21.666], [7.389, 3.606, 21.948], [2.141, 7.746, 21.67], [6.913, 7.529, 16.237], [6.933, 1.702, 14.386], [2.14, 1.022, 23.06], [7.379, 8.96, 19.856], [0.39, 7.412, 23.481], [2.537, 7.259, 13.495], [7.469, 1.15, 16.398], [1.01, 6.552, 17.03], [3.994, 8.236, 14.606], [3.051, 3.573, 14.77], [3.756, 2.55, 13.15], [9.14, 3.836, 17.715], [9.483, 4.779, 12.675], [1.628, 4.562, 15.169], [9.971, 8.008, 14.223], [4.577, 3.86, 16.124], [6.058, 3.682, 17.576], [4.44, 9.861, 13.415], [6.342, 10.443, 9.941], [7.558, 8.052, 10.605], [1.841, 10.433, 17.298], [5.456, 9.286, 17.414], [2.872, 8.853, 12.255], [4.55, 5.766, 15.895], [4.45, 0.958, 12.271], [8.332, 3.643, 11.805], [0.487, 6.878, 12.858], [8.469, 9.175, 14.558]]}, "run_times": ["melt and quench of 2 cells with the learned potential PET-MAD, 64 runs (167 atoms): 2,105 to 6,058 s each on 4 vCPUs (AMD EPYC, Intel Xeon).", "r²SCAN relaxation, 128 runs (167 atoms): 113 to 1,350 s each on 16 vCPUs (AMD EPYC, Intel Xeon).", "HSE06 single point, 4 runs (167 atoms): 551 to 1,048 s each on 16 vCPUs (Intel Xeon)."]}